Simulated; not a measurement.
{"formula": "AgSb2F12", "space_group": "P-1", "property": "lattice thermal conductivity", "of": {"temperature_K": 300}, "method": {"name": "the phonons' Boltzmann equation with three-phonon, four-phonon and isotope scattering but none by spins, and wave-like tunnelling between branches, on forces from r²SCAN+rVV10", "program": "The DFT code, phono3py 4.13 and FourPhonon 1.3, with our own scripts for the force constants", "known_error": "Our test against measurement left out runs that failed such a check."}, "notes": ["The forces are those of the antiferromagnetic state that was calculated, at 0 K. Heat that the spins carry is left out, and so is their scattering of phonons. That scattering would lower the lattice's part, above all where the spins are disordered. In our test at 300 K, MnF₂, MnO and MnTe, and NiO and Fe₂O₃ with a U, came out at 0.7 to 1.4 times their measured conductivities, but Cr₂O₃ at 3.4 times.", "An element's sites are numbered in the order in which the structure lists them.", "Wavevectors q are in the reciprocal axes of the conventional cell.", "The values leave out spin–orbit coupling.", "The remaining notes are on the crystal's structure and ground state.", "Without a U, the gap in r²SCAN+rVV10 of a compound with moments on an open d shell can be several times too narrow.", "r²SCAN+rVV10 can choose the wrong magnetic order, or give one to a crystal that really has none."], "caution": "Some of these results are doubtful; see the notes after them.", "structure": {"cell": {"a": 5.01, "b": 5.343, "c": 8.515, "alpha": 76.81, "beta": 89.74, "gamma": 68.05}, "sites": [["Ag", "1a", 0, 0, 0], ["Sb", "2i", 0.2392, 0.5262, 0.7273], ["F", "2i", 0.1507, 0.2515, 0.2742], ["F", "2i", 0.1736, 0.2762, 0.6274], ["F", "2i", 0.1991, 0.2896, 0.9352], ["F", "2i", 0.3068, 0.7428, 0.8704], ["F", "2i", 0.3091, 0.7527, 0.546], ["F", "2i", 0.3623, 0.6954, 0.2214]], "relaxed_in": "r²SCAN+rVV10", "starting_structure": "a measured one from the Crystallography Open Database"}, "values": {"conductivity_W_per_m_K": null}, "ground_state": {"method": "r²SCAN+rVV10", "program": "dft", "energy_above_hull_meV_per_atom": 0, "magnetic_order": "antiferromagnetic", "kind_of_order_is_decided_in_this_method": false}, "notes_on_the_results": {"notes": ["The conductivity isn't settled, since much of the heat would pass by tunnelling between modes, which this method overestimates in a crystal of weakly bound layers, chains or molecules.", "The solution itself came to 0.89 W/(m K), as a mean over directions. That and the figures below may be far off, and count as no values. The force constants were fitted to the forces in 70 randomly displaced supercells, with Born charges found by perturbation theory with PBEsol+U, on the crystal as relaxed in that, with a U of 5 eV on Ag.", "By direction, the solution came to 0.83 W/(m K) along a, 1.13 along b and 0.78 along c, and its principal values are 0.68, 0.87 and 1.13. The lowest lies 37° from the normal to a and b. The lowest isn't settled, since much of it is tunnelling between modes, which this method overestimates across weakly bound layers or chains.", "The heat capacity is 2.47 MJ/(m³ K). In displacements as large as classical thermal motion's, the cubic forces are 18% of the harmonic ones. The strongest bonds set that figure, which says little of a loosely held atom. Over all the modes, most of which carry little heat, the phonons' widths are on average 5.7% of their frequencies, and would be 3.7% without four-phonon scattering. Four-phonon collisions make 24% of the scattering of those that carry the heat.", "Half of the heat is carried by phonons below 36 cm⁻¹, and nine tenths below 240, in a spectrum that reaches 712 and whose widest gap runs from 549 to 603. Half is carried by free paths of over 4.3 nm, in modes that hold 1.7% of the heat capacity. Half is carried by phonons that are faster than 1.6 km/s, and half by those that live longer than 2.9 ps. These medians follow whichever modes still carry the heat, so more scattering can raise them.", "By frequency, in steps of 50 cm⁻¹ from zero, the shares of the heat are 65, 16, 4, 3, 3, 2, 1, 0, 0 and 2%, with 4% above 500. By branch, counted from the lowest at each wavevector, the first 6 carry 26, 23, 22, 3, 2 and 1%, and the other 39 together 22%.", "These are the 8 modes with the largest shares of the heat on this mesh of 495 wavevectors, each with its number of equivalent wavevectors, its frequency, speed and lifetime, and their joint share: branch 1 at q = (1/11, 0, 0), ×2, 9 cm⁻¹, 2.1 km/s, 30 ps, 2.7%; branch 3 at q = (0, 1/9, 0), ×2, 25 cm⁻¹, 3.1 km/s, 10 ps, 2.3%; branch 3 at q = (1/11, 1/9, 0), ×2, 23 cm⁻¹, 2.9 km/s, 8.5 ps, 1.6%; branch 3 at q = (1/11, 0, 0), ×2, 16 cm⁻¹, 2.5 km/s, 12 ps, 1.5%; branch 1 at q = (0, 1/9, 0), ×2, 10 cm⁻¹, 1.7 km/s, 21 ps, 1.4%; branch 3 at q = (0, 0, 1/5), ×2, 23 cm⁻¹, 2.8 km/s, 6.6 ps, 1.4%; branch 2 at q = (1/11, 1/9, 0), ×2, 14 cm⁻¹, 1.9 km/s, 14 ps, 1.2%; branch 1 at q = (1/11, 1/9, 0), ×2, 10 cm⁻¹, 1.7 km/s, 16 ps, 1.1%. The modes nearest Γ also stand for the longer waves that the mesh misses, so their shares, and those of the lowest frequencies, depend on the mesh. The four-phonon rates are sampled at random, so the lifetime and share of a mode that is scattered mostly that way can be far off.", "It would be 29% higher without four-phonon scattering, the same with one isotope of each element, and the same by relaxation times. Tunnelling between modes gives 32% of it, or 0.29 W/(m K), which is left out of the shares of the heat above. Our own correction for the longest sound waves, which phono3py's mesh samples poorly, gives 8% of the conductivity. In grains of 100 nm, whose walls scatter every phonon, it is 0.83 W/(m K), or 93% as much. Of the heat in those grains, tunnelling aside, half is carried below 40 cm⁻¹ and nine tenths below 253, and the lowest three branches carry 68%. Tunnelling isn't calculated again for the mean values without four-phonon scattering, with one isotope of each element and in grains, but is held at 0.29 W/(m K).", "By the fitted force constants, the lowest optical mode at Γ is 63 cm⁻¹, moving the atoms mostly along b, with 55% of its kinetic energy on F (19% on F1) and 45% on Sb; and the lowest mode of the waves that double the cell, at q = (0, 0, 1/2), is 25 cm⁻¹, moving the atoms mostly along b, with 39% of its kinetic energy on Sb, 38% on F and 24% on Ag. Under 40 cm⁻¹ the fit can be off by tens of cm⁻¹, and can hide a weak instability.", "At 300 K its phonons are strongly damped. Heat then also shifts their frequencies, which is left out, and can change the value by a third or more.", "A separate calculation of its harmonic spectrum, by frozen waves, found no imaginary mode at its own wavevectors.", "The remaining notes are on the crystal's structure and ground state.", "Its volume ends 7% smaller than in the measured structure from which it began. The calculation leaves out thermal and zero-point expansion.", "The magnetic order is undecided, since the lowest states are too close to rank with confidence.", "The gap depends on the order: in r²SCAN+rVV10 and on the same k-points, another state, with a net moment of 1.0 μB per formula unit, has a gap that is 0.10 eV narrower."]}, "run_times": {"this_property": ["Drawing of randomly displaced supercells: 4 s on 4 vCPUs (AMD EPYC).", "r²SCAN+rVV10 single point, 74 runs (spin-polarised): from 29 s (90 atoms, 4 k-points) to 3.5 min (150 atoms, 9 k-points) on 16 vCPUs, summing to 83 min.", "PBEsol+U single point, 2 runs (30 atoms, 24 k-points, spin-polarised): 7 to 10 s each on 16 vCPUs (AMD EPYC).", "PBEsol+U search for the lowest filling of the orbitals (30 atoms, 8 k-points, spin-polarised, light settings): 13 s on 4 vCPUs (AMD EPYC).", "PBEsol+U relaxation, 3 runs (30 atoms, spin-polarised): from 14 s (24 k-points, 2 steps) to 26 s (84 k-points, 2 steps) on 16 vCPUs (AMD EPYC), summing to 61 s.", "PBEsol+U single point with band energies, 2 runs (30 atoms, 84 k-points, spin-polarised): 35 s (bands at 30 k-points) and 37 s (bands at 85 k-points) on 16 vCPUs (AMD EPYC).", "PBEsol+U DFPT permittivity and Born charges with their ground state (30 atoms, 36 k-points, 96-point k-mesh for the field's response in a reduced basis, spin-polarised): 9.1 min on 16 vCPUs (AMD EPYC).", "phono3py and FourPhonon, phonon Boltzmann transport with three-phonon scattering and randomly sampled four-phonon processes, after a fit of force constants to given forces (15 atoms, 495 three-phonon q-points): 9.4 min on 16 vCPUs (AMD EPYC).", "Together these used 28 vCPU-hours."]}}